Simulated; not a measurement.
{"formula": "BeCdSn2P4", "space_group": "I-4", "property": "surface energy and band edges", "of": {"face": "(0 0 1)", "terminations": ["half a plane of P, with CdSn at 1.54 Å beneath it as cut", "half a plane of P, with BeSn at 1.30 Å beneath it as cut"]}, "method": {"name": "r²SCAN on a slab, with HSE06 for the band edges that are marked so", "program": "dft", "known_error": "In our tests on ten faces, ionisation energies were on average 0.4 eV off in HSE06 and 0.8 in r²SCAN, and up to 1.1 and 1.7 too low (MgO), and seven faces' affinities 0.3 and 0.4 eV off on average, and up to 0.9 and 1.2; the surface energy is untested."}, "notes": ["The band edges are the crystal's own, and leave out the face's states in the gap, which either side may hold.", "The cut leaves half of one plane on each side, and a face that ends in a whole plane can have very different values.", "The cut breaks 6.3 Sn–P (2.51 to 2.54 Å), 3.1 Be–P (2.22 Å) and 3.1 Cd–P (2.54 Å) bonds per nm², for the two new faces together.", "The slab's two sides differ, so its energy and stress are their means, and any pair of numbers is in the order of the terminations.", "The slab is bare and stoichiometric. A learned potential (PET-OMat) chose its cut and starting positions, from which r²SCAN relaxed it, with its middle held. A reconstruction may have been missed.", "The values leave out spin–orbit coupling.", "The remaining notes are on the crystal's structure and ground state.", "The gap in r²SCAN is typically 20 to 30% too narrow, by our tests."], "caution": "Some of these results are doubtful; see the notes after them.", "structure": {"cell": {"a": 5.638, "c": 11.347}, "sites": [["Be", "2a", 0, 0, 0], ["Cd", "2c", 0, 0.5, 0.25], ["Sn", "2b", 0, 0, 0.5], ["Sn", "2d", 0, 0.5, 0.75], ["P", "8g", 0.2232, 0.2279, 0.8858]], "relaxed_in": "r²SCAN", "starting_structure": "a calculated one from the Open Quantum Materials Database", "slab": {"atoms": 64, "thickness_A": 22.7, "surface_cell": {"a": 5.64, "b": 11.28, "gamma": 90.0}}}, "values": {"mean_surface_energy_J_per_m2": 0.83, "ionisation_energy_eV": [5.38, 5.46], "electron_affinity_eV": [4.21, 4.29], "ionisation_energy_hse06_eV": [5.6, 5.68], "electron_affinity_hse06_eV": [4.01, 4.1], "filled_surface_states_above_valence_top_eV": 0.14, "empty_surface_states_below_conduction_bottom_eV": 0.47, "mean_tensile_surface_stress_averaged_over_directions_N_per_m": 1.0, "outer_atoms_move_out_from_slab_middle_A": [{"P": 0.08}, {"P": -0.1}]}, "ground_state": {"method": "r²SCAN", "program": "dft", "energy_above_hull_meV_per_atom": 28, "magnetic_order": "none"}, "notes_on_the_results": {"notes": ["Relaxing forms new P–P bonds of 2.21 Å.", "It moves P atoms by up to 1.1 Å, so the values are of a face that has rearranged, and may no longer end as it was cut."]}, "run_times": {"this_property": ["The learned potential PET-OMat, first guess at the structure, which DFT may not use (8 atoms): 6 s on 4 vCPUs (AMD EPYC).", "The learned potential PET-OMat, screening and relaxations of candidate slabs, 3 runs (at most 128 atoms): from 72 s (1 face) to 3.9 min (14 faces) on 16 vCPUs, summing to 6.7 min.", "r²SCAN single point, 26 runs: from 9 s (40 atoms, 6 k-points, cell with vacuum) to 12 min (128 atoms, 24 k-points, cell with vacuum) on 16 vCPUs, summing to 61 min.", "r²SCAN single point, 6 runs: from 13 s (8 atoms, 60 k-points) to 39 s (16 atoms, 40 k-points) on 4 vCPUs (Intel Xeon), summing to 2.3 min.", "r²SCAN relaxation in a fixed cell (40 atoms, 6 k-points, cell with vacuum, 6 steps): 91 s on 4 vCPUs (Intel Xeon 6975P-C).", "r²SCAN relaxation in a fixed cell (80 atoms, 4 k-points, cell with vacuum, 12 steps): 9 s on one H100 GPU.", "r²SCAN single point, 4 runs: from 29 s (8 atoms, 210 k-points) to 1.7 min (40 atoms, 15 k-points, cell with vacuum) on 4 vCPUs, summing to 3.8 min.", "r²SCAN single point (80 atoms, 9 k-points, cell with vacuum): 6 s on one H100 GPU.", "r²SCAN relaxation in a fixed cell, 7 runs (cell with vacuum): from 36 s (64 atoms, 8 k-points, 7 steps) to 2.9 min (64 atoms, 12 k-points, 7 steps) on 16 vCPUs, summing to 12 min.", "r²SCAN single point with band energies, 3 runs (cell with vacuum): from 67 s (64 atoms, 15 k-points, bands at 17 k-points) to 10 min (128 atoms, 9 k-points, bands at 14 k-points) on 16 vCPUs, summing to 16 min.", "r²SCAN single point with band energies, 2 runs (8 atoms, bands at 1 k-point): 9 s (75 k-points) and 14 s (4×4×4 k-mesh) on 4 vCPUs (Intel Xeon).", "HSE06 single point with band energies (8 atoms, 75 k-points, bands at 3 k-points): 23 s on 16 vCPUs (AMD EPYC).", "HSE06 single point, 4 runs (cell with vacuum): from 2.3 min (48 atoms, 8 k-points) to 9.0 min (80 atoms, 4 k-points) on 16 vCPUs, summing to 18 min.", "Together these used 31 vCPU-hours and 14 s of an H100.", "These runs were for 6 cuts of its faces together."]}}